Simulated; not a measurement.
{"material": "amorphous SiO₂/largely crystalline HfO₂ with an oxide layer of 50% Al and 50% Po", "family": "dipole layers between amorphous silica and largely crystalline hafnia", "design": {"dopant": "Al", "codopant": "Po", "share": 50}, "added_cations_1e14_per_cm2": {"Al": 3.63, "Po": 3.63}, "method": "Learned potentials made this structure. NEP89 quenched the two films, and PET-MAD relaxed them, and then, with every mass set to 25 u, melted the middle of the stack at 5000 K, held it at 3200 K for 4.5 ps, cooled it to 1400 K in 9 ps and then to 100 K, and relaxed it. r²SCAN at 500 eV (PAW, Γ point, dipole correction) then relaxed it for up to 12 steps, towards 0.12 eV/Å. Atoms tagged 0 stayed where the potentials put them, and those tagged 2 moved as one body. The undoped stacks' and crystalline oxides' values were calculated beforehand in the DFT code, with the same PAW files. A threshold shift is the vacuum step of a blank, which is the same stack with a layer of HfO₂, less this stack's.", "check_against_measurements": "This method missed its check: for six elements, differences between mean shifts were 0.32 V off, where 0.25 was allowed and predicting no change gives 0.44. That supports a large change's direction, and not its size. The other quantities are unchecked. Measured with Al alone, in other stacks: +40 mV for each 10¹⁴/cm² (Suarez-Segovia et al., IEEE Electron Device Letters), and +0.12 V for 0.56 nm of its oxide (Zheng et al., IEEE Transactions on Electron Devices, 2022). No measured shift was compared for Po.", "limits": "There is no silicon channel, gate metal or fixed charge, and the layer was put at the interface by hand. The potentials have no explicit long-range electrostatics. PET-MAD's energies favour large dipoles more than r²SCAN's do, so it probably exaggerates differences between layers. The slab's free faces can set its gap. The melt's height is fixed by an assumed volume for each oxide, which the added thickness mostly repeats.", "note": "This is one small glass. Its step scatters from glass to glass by 0.6 to 1.2 V, depending on the layer, so only the mean of many is a prediction. A state's shares are as the DFT code divides it among the atoms, and another division would give other shares.", "zero_of_the_shifts": "The blank only adds HfO₂ to HfO₂, which should shift nothing, yet its vacuum step lies 0.26 ± 0.05 V from that of the stack with no layer, for an unknown cause. So the zero of these shifts is unsure by about that much, and those from the blank were mostly more negative than the measured ones.", "threshold_shift_of_all_cells_V": {"mean": -0.625, "standard_error": 0.078, "cells": 123, "mean_from_the_stack_with_no_layer": -0.358}, "r2SCAN": {"vacuum_step_hafnia_less_silica_eV": 0.765, "slab_gap_eV": 0.964, "highest_filled_state_shares": {"O": 0.95, "Si": 0.0, "Hf": 0.05, "Po": 0.0, "Al": 0.0}, "lowest_empty_state_shares": {"O": 0.47, "Si": 0.02, "Hf": 0.01, "Po": 0.5, "Al": 0.0}, "threshold_shift_V": -2.187, "largest_force_left_eV_per_angstrom": 0.854, "dopants": {"Al": {"effective_coordination_number": 4.11, "oxygen_bond_angstrom": 1.8, "share_of_its_oxygens_on_Si": 0.41, "share_of_its_oxygens_on_Hf": 0.53}, "Po": {"effective_coordination_number": 3.61, "oxygen_bond_angstrom": 2.093, "share_of_its_oxygens_on_Si": 0.43, "share_of_its_oxygens_on_Hf": 0.57}}, "Si_O_Si_bridges": 40, "oxygens_on_one_Si": 16, "O_O_bonds": 0}, "structure_from_the_learned_potentials": {"cell_angstrom": [10.5, 10.5, 29.0], "elements": "O O Si O O O O O O Si Si O Si Si Si O O O Si O O O Si O O O Si Si O O Si O O O Si O Si O O Si O O O O O Si O Si O Si Si O O Si Si Si O O O O O Si O O O O Si Si O O O O Hf Hf O Hf O O Hf O Hf O O Hf Hf O Hf O Hf O O O O O O Hf O O O O O Hf O Hf O O Hf Hf O O Hf O O O O O O O O O Hf O O O O Hf O O Hf Hf Hf O O Hf O Hf Hf O O O O O Hf O O O Po O O O Po Al O Po Al O Al Po O O O O Al O O O", "tags": "1000010001111101010001000001111010010001110111011001110010010001001010101112121211112221212222111111221111212121222121221211221211112222222211221111111111111111111111", "positions_angstrom": [[4.381, 3.398, 12.292], [2.27, 1.735, 8.374], [4.449, 5.534, 6.176], [8.019, 7.15, 5.184], [8.524, 3.012, 6.408], [0.973, 6.487, 11.128], [5.318, 6.712, 5.436], [0.569, 9.319, 8.624], [6.514, 10.289, 7.674], [2.701, 0.724, 9.593], [4.547, 7.574, 10.568], [5.712, 8.232, 9.575], [9.334, 7.3, 14.346], [0.359, 0.832, 11.614], [6.81, 8.898, 8.492], [7.168, 9.209, 12.22], [5.598, 1.404, 5.811], [8.309, 9.069, 9.126], [6.651, 0.181, 6.076], [6.735, 7.722, 7.382], [9.37, 0.597, 7.828], [5.544, 9.296, 14.187], [8.494, 4.187, 7.521], [1.124, 5.967, 8.3], [9.398, 8.479, 6.875], [2.342, 7.92, 7.153], [1.857, 1.486, 6.786], [0.248, 5.518, 12.237], [3.815, 1.524, 10.42], [4.887, 6.201, 11.542], [2.343, 0.366, 13.938], [7.057, 4.287, 8.221], [5.208, 1.308, 15.006], [2.818, 5.676, 6.082], [5.484, 4.293, 8.566], [9.783, 4.578, 11.256], [4.62, 2.615, 6.309], [8.17, 0.663, 5.639], [8.886, 5.684, 7.105], [8.499, 9.814, 12.907], [4.464, 8.711, 11.714], [5.855, 1.124, 11.998], [1.88, 10.378, 6.554], [5.337, 4.17, 10.117], [1.518, 0.278, 10.625], [1.849, 5.957, 9.82], [4.791, 5.529, 7.772], [1.527, 4.706, 14.865], [10.422, 2.224, 10.93], [1.972, 9.331, 7.788], [1.638, 6.504, 6.833], [9.698, 6.21, 13.222], [9.478, 8.684, 13.514], [5.299, 4.609, 11.649], [9.27, 1.555, 6.504], [6.573, 7.714, 5.762], [3.196, 6.935, 9.835], [0.367, 1.914, 6.227], [4.869, 4.063, 5.577], [3.572, 0.721, 12.87], [4.868, 2.918, 7.91], [9.285, 6.987, 6.222], [3.149, 9.836, 8.78], [6.745, 4.616, 12.386], [9.59, 3.572, 8.549], [6.321, 9.27, 5.289], [4.382, 1.8, 11.92], [9.541, 9.507, 8.131], [2.995, 4.015, 15.192], [3.066, 2.214, 5.989], [1.788, 4.344, 10.033], [0.346, 6.641, 5.831], [4.793, 0.796, 19.226], [0.508, 8.656, 19.746], [10.328, 6.612, 20.264], [3.162, 0.904, 22.279], [5.168, 4.019, 16.688], [8.412, 9.996, 21.8], [6.536, 0.072, 15.838], [6.661, 7.591, 23.813], [1.349, 5.234, 19.372], [5.971, 1.378, 17.452], [0.901, 3.257, 19.074], [8.47, 0.32, 19.126], [10.162, 6.152, 22.29], [3.158, 4.778, 23.764], [8.415, 3.487, 23.386], [4.505, 9.433, 18.861], [4.913, 8.739, 23.384], [8.932, 2.897, 13.705], [1.413, 7.268, 21.998], [4.911, 2.022, 21.993], [4.912, 7.27, 21.995], [3.16, 10.028, 23.747], [3.489, 7.744, 16.674], [8.436, 6.446, 19.252], [3.212, 5.808, 20.181], [5.307, 3.063, 19.364], [8.351, 2.29, 18.478], [5.363, 6.167, 15.168], [10.16, 7.59, 23.813], [3.162, 6.151, 22.29], [9.099, 8.72, 19.249], [1.533, 1.358, 18.894], [6.074, 8.969, 16.74], [10.244, 0.631, 20.032], [6.661, 6.154, 22.287], [3.985, 2.342, 16.089], [10.166, 2.337, 23.807], [8.449, 0.064, 16.929], [8.412, 8.742, 23.385], [5.122, 6.408, 17.931], [8.417, 4.746, 21.807], [1.416, 2.022, 21.988], [1.408, 9.993, 21.8], [6.619, 6.289, 20.239], [6.664, 10.034, 23.756], [7.02, 4.677, 18.51], [4.918, 9.994, 21.801], [10.167, 4.78, 23.764], [3.714, 5.615, 16.477], [3.162, 2.334, 23.813], [7.892, 6.914, 17.482], [3.288, 1.555, 17.79], [4.908, 4.744, 21.808], [4.912, 3.487, 23.388], [6.732, 0.631, 20.036], [6.663, 4.78, 23.758], [5.1, 5.055, 19.628], [6.875, 5.497, 16.612], [9.73, 3.523, 17.345], [2.635, 4.883, 17.888], [8.411, 7.27, 21.996], [10.164, 0.902, 22.28], [6.662, 2.34, 23.809], [1.412, 8.737, 23.384], [6.662, 0.905, 22.281], [3.165, 7.588, 23.816], [10.162, 10.032, 23.755], [8.414, 2.021, 21.993], [0.206, 1.651, 17.215], [3.038, 1.019, 20.209], [1.415, 3.486, 23.386], [1.412, 4.742, 21.805], [1.275, 9.845, 18.338], [10.128, 7.32, 15.706], [10.028, 0.518, 15.646], [1.208, 7.286, 18.365], [8.079, 0.15, 14.271], [8.054, 3.945, 16.312], [1.488, 8.239, 16.368], [0.174, 3.637, 9.904], [9.815, 5.131, 18.452], [8.243, 3.07, 11.966], [4.86, 8.212, 17.711], [1.274, 4.742, 13.235], [6.68, 2.934, 18.157], [6.049, 7.335, 13.669], [2.385, 1.36, 15.193], [0.354, 4.093, 15.747], [9.388, 0.116, 11.798], [2.193, 9.338, 14.381], [5.502, 9.95, 12.483], [7.765, 6.986, 14.773], [2.012, 6.237, 15.367], [0.97, 0.841, 13.11]]}, "structure_after_r2SCAN": {"cell_angstrom": [10.5, 10.5, 29.0], "elements": "O O Si O O O O O O Si Si O Si Si Si O O O Si O O O Si O O O Si Si O O Si O O O Si O Si O O Si O O O O O Si O Si O Si Si O O Si Si Si O O O O O Si O O O O Si Si O O O O Hf Hf O Hf O O Hf O Hf O O Hf Hf O Hf O Hf O O O O O O Hf O O O O O Hf O Hf O O Hf Hf O O Hf O O O O O O O O O Hf O O O O Hf O O Hf Hf Hf O O Hf O Hf Hf O O O O O Hf O O O Po O O O Po Al O Po Al O Al Po O O O O Al O O O", "tags": "1000010001111101010001000001111010010001110111011001110010010001001010101112121211112221212222111111221111212121222121221211221211112222222211221111111111111111111111", "positions_angstrom": [[4.393, 3.536, 12.272], [2.27, 1.735, 8.374], [4.449, 5.534, 6.176], [8.019, 7.15, 5.184], [8.524, 3.012, 6.408], [0.805, 6.678, 10.985], [5.318, 6.712, 5.436], [0.569, 9.319, 8.624], [6.514, 10.289, 7.674], [2.743, 0.751, 9.566], [4.577, 7.608, 10.587], [5.718, 8.241, 9.565], [9.402, 7.754, 14.404], [0.414, 1.001, 11.48], [6.81, 8.898, 8.492], [7.225, 9.409, 12.047], [5.598, 1.404, 5.811], [8.31, 9.06, 9.12], [6.651, 0.181, 6.076], [6.735, 7.722, 7.382], [9.37, 0.597, 7.828], [5.633, 9.585, 14.029], [8.494, 4.187, 7.521], [1.124, 5.967, 8.3], [9.398, 8.479, 6.875], [2.342, 7.92, 7.153], [1.857, 1.486, 6.786], [0.18, 5.863, 12.266], [3.788, 1.654, 10.374], [5.061, 6.283, 11.564], [2.358, 0.976, 13.885], [7.057, 4.287, 8.221], [5.348, 1.914, 14.699], [2.818, 5.676, 6.082], [5.484, 4.293, 8.566], [9.728, 4.687, 11.492], [4.62, 2.615, 6.309], [8.17, 0.663, 5.639], [8.886, 5.684, 7.105], [8.482, 10.148, 12.738], [4.489, 8.798, 11.681], [5.864, 1.28, 11.798], [1.88, 10.378, 6.554], [5.395, 4.244, 10.126], [1.54, 0.339, 10.567], [1.81, 6.041, 9.834], [4.791, 5.529, 7.772], [1.718, 5.295, 14.858], [10.332, 2.36, 10.856], [1.972, 9.331, 7.788], [1.638, 6.504, 6.833], [9.657, 6.74, 13.138], [9.42, 9.227, 13.705], [5.411, 4.671, 11.661], [9.27, 1.555, 6.504], [6.573, 7.714, 5.762], [3.209, 6.934, 9.921], [0.367, 1.914, 6.227], [4.869, 4.063, 5.577], [3.611, 0.84, 12.798], [4.868, 2.918, 7.91], [9.285, 6.987, 6.222], [3.149, 9.836, 8.78], [6.86, 4.563, 12.414], [9.59, 3.572, 8.549], [6.321, 9.27, 5.289], [4.397, 1.951, 11.856], [9.541, 9.507, 8.131], [3.226, 4.682, 15.148], [3.066, 2.214, 5.989], [1.711, 4.453, 10.145], [0.346, 6.641, 5.831], [4.796, 1.494, 19.116], [0.568, 9.354, 19.707], [10.242, 7.441, 20.1], [3.11, 1.888, 22.097], [5.474, 4.565, 16.597], [8.359, 10.979, 21.618], [6.585, 0.677, 15.64], [6.608, 8.574, 23.631], [1.424, 5.926, 19.315], [5.926, 1.993, 17.223], [1.102, 3.975, 18.727], [8.524, 1.158, 19.193], [10.109, 7.135, 22.108], [3.105, 5.761, 23.582], [8.362, 4.471, 23.204], [4.59, 10.108, 18.773], [4.86, 9.722, 23.202], [9.313, 3.195, 14.095], [1.36, 8.251, 21.816], [4.858, 3.006, 21.811], [4.86, 8.254, 21.813], [3.107, 11.012, 23.565], [3.555, 8.393, 16.632], [8.352, 6.812, 19.329], [3.173, 6.784, 20.074], [5.228, 3.78, 19.169], [8.295, 2.954, 18.106], [5.442, 6.696, 15.095], [10.108, 8.574, 23.631], [3.109, 7.134, 22.108], [9.282, 9.791, 19.131], [1.592, 2.05, 18.654], [6.132, 9.613, 16.591], [10.269, 1.739, 19.874], [6.608, 7.138, 22.105], [4.208, 2.94, 15.932], [10.113, 3.321, 23.624], [8.507, 0.82, 16.425], [8.359, 9.725, 23.203], [5.287, 7.098, 17.77], [8.364, 5.73, 21.625], [1.363, 3.005, 21.806], [1.355, 10.977, 21.618], [6.469, 7.055, 20.07], [6.612, 11.017, 23.574], [7.151, 5.308, 18.444], [4.865, 10.978, 21.619], [10.114, 5.763, 23.582], [3.861, 6.266, 16.432], [3.109, 3.318, 23.631], [8.033, 7.622, 17.623], [3.318, 2.107, 17.514], [4.855, 5.727, 21.625], [4.859, 4.47, 23.206], [6.7, 1.552, 19.907], [6.61, 5.764, 23.576], [4.925, 5.784, 19.482], [7.04, 6.284, 16.598], [9.782, 4.208, 17.26], [3.107, 5.513, 18.06], [8.358, 8.254, 21.814], [10.111, 1.886, 22.098], [6.609, 3.324, 23.627], [1.36, 9.721, 23.202], [6.609, 1.888, 22.099], [3.112, 8.571, 23.634], [10.109, 11.015, 23.573], [8.361, 3.005, 21.811], [0.228, 2.265, 16.878], [3.013, 1.871, 20.009], [1.362, 4.47, 23.204], [1.36, 5.726, 21.623], [1.369, 10.466, 18.245], [10.269, 7.708, 15.699], [10.021, 1.391, 15.232], [1.316, 7.86, 18.353], [7.98, 0.877, 13.733], [8.345, 4.937, 16.08], [1.547, 8.788, 16.461], [0.081, 3.814, 9.957], [9.898, 5.689, 18.518], [8.411, 3.111, 12.357], [4.962, 8.89, 17.639], [1.327, 5.291, 13.247], [6.564, 3.645, 17.947], [6.199, 7.677, 13.568], [2.6, 2.243, 14.808], [0.589, 4.677, 15.757], [9.519, 0.175, 11.592], [1.84, 10.2, 14.69], [5.526, 10.134, 12.328], [7.824, 7.507, 14.81], [2.156, 6.823, 15.352], [1.038, 1.347, 12.919]]}, "run_times": ["melt and quench of 2 cells with the learned potential PET-MAD, 64 runs (166 atoms): 2,505 to 5,119 s each on 4 vCPUs (AMD EPYC, Intel Xeon).", "r²SCAN relaxation, 127 runs (166 atoms): 404 to 3,787 s each on 16 vCPUs (AMD EPYC, Intel Xeon).", "HSE06 single point, 4 runs (166 atoms): 652 to 1,815 s each on 16 vCPUs (AMD EPYC, Intel Xeon)."]}